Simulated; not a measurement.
{"formula": "HfTi3Al3", "space_group": "P6_3/m", "property": "plasma frequency and Fermi velocity", "method": {"name": "r²SCAN", "program": "The DFT code and BoltzTraP2 26.3.1", "known_error": "In our tests on 28 metals, its plasma frequencies missed the measured ones by 13% in the median and were mostly too high, most of all in the magnets Fe and FeSn, at 1.7 and 2.6 times the measured."}, "notes": ["BoltzTraP2 interpolated the bands from 112 irreducible k-points. The sums over the Fermi surface are at 300 K, without spin–orbit coupling. The plasma frequency is Drude's, unscreened. All electrons are taken to have one mean free path λ, which isn't calculated. Correlations that make electrons heavier are left out."], "structure": {"cell": {"a": 7.771, "c": 4.54}, "sites": [["Hf", "2c", "1/3", "2/3", 0.25], ["Ti", "6h", 0.0126, 0.2279, 0.25], ["Al", "6h", 0.4625, 0.3829, 0.25]], "relaxed_in": "r²SCAN", "starting_structure": "a calculated one from the Alexandria database"}, "values": {"plasma_frequency_eV": 1.97, "rms_fermi_velocity_1e5_m_per_s": 2.23, "resistivity_times_mean_free_path_1e-16_ohm_m2": 30.1, "lowest_plasma_frequency_eV": 1.68, "highest_plasma_frequency_eV": 2.44, "resistivity_times_mean_free_path_along_best_axis_1e-16_ohm_m2": 19.7, "resistivity_times_mean_free_path_along_worst_axis_1e-16_ohm_m2": 41.0}, "ground_state": {"method": "r²SCAN", "program": "dft", "energy_above_hull_meV_per_atom": 64, "magnetic_order": "none"}, "notes_on_the_results": {"notes": ["The plasma frequency is 1.68 eV in the ab plane and 2.44 along c, with a root mean square of 1.97. On their own k-mesh, these sums have 0.50 states per eV and atom at the Fermi level.", "The resistivity times λ is 41.0 × 10⁻¹⁶ Ω m² in the ab plane and 19.7 along c, with a harmonic mean of 30.1."]}, "run_times": {"this_property": ["r²SCAN single point with band energies, 3 runs (14 atoms, 225 k-points): from 9 s (bands at 48 k-points) to 16 s (bands at 320 k-points) on 16 vCPUs (AMD EPYC), summing to 37 s.", "BoltzTraP2, band interpolation and Boltzmann transport, 2 runs (14 atoms): 3 s (8 bands, 48 irreducible k-points) and 4 s (9 bands, 112 irreducible k-points) on 4 vCPUs (AMD EPYC).", "Together these used 10 vCPU-minutes."]}}